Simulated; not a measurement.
{"formula": "Tb3Cu4Sn4", "space_group": "Immm", "property": "orbital make-up of the electronic states", "method": {"name": "r²SCAN, with Löwdin's projections of the states", "program": "our DFT code", "known_error": "In our tests on 61 crystals, our DFT code and VASP agreed within 0.05 eV on a centre and 1 point on a share nine times in ten, but another choice of orbitals often changes a share by 10 to 60% of itself, and typically moves a centre by 0.1 eV, or by 0.3 for an early metal's d and 0.7 for a metal's p."}, "notes": ["Our DFT code projects the states on free atoms' orbitals, made orthogonal by Löwdin's method, and our own script averages over energy, so counts and shares are approximate.", "A shell's centre is the mean energy of the middle 80% of its filled states, over all its element's atoms, and its marks are the means around their 10% and 90% points. Its count includes its share of the bonds, so a formally empty shell has one too.", "Energies are from the Fermi level, and states are counted down to −12 eV, or −17 for Tb 5d, Sn 5s and Sn 5p. A shell may have gaps between its marks, so its centre is a mean and needn't be a level. Weight in a distant band can pull a mark far out, and the centre too.", "Densities of states are of both spins, and are converged to about 5%, except beside narrow peaks and in dips. Those at the Fermi level are averaged over about 0.1 eV, so beside a steep edge they take in its tail.", "The rest of the states lies in shells that aren't named, such as most elements' outer s, or in no orbital, as between the atoms. Most metals' empty p shells aren't projected on, so their neighbours' counts and shares take in part of that weight.", "The d shell of Tb is wide enough to take in part of the neighbours' states, so its weight in the filled states and at the Fermi level can be too high.", "These states are calculated without spin–orbit coupling, which would split Sn 5p.", "The remaining notes are on the crystal's structure and ground state.", "Tb is calculated as trivalent, with its 4f electrons held in the core, so their moment and levels are left out. Its PAW file is pslibrary's, regenerated with an added f projector that was set by agreement with VASP.", "The ground state's values with spin–orbit coupling are our DFT code's without it, plus the changes that VASP finds in r²SCAN, since our DFT code can't add it with our PAW files that hold 4f electrons in the core."], "structure": {"cell": {"a": 4.457, "b": 6.923, "c": 14.673}, "sites": [["Tb", "2a", 0, 0, 0], ["Tb", "4j", 0.5, 0, 0.368], ["Cu", "8l", 0, 0.3139, 0.3299], ["Sn", "4h", 0, 0.2022, 0.5], ["Sn", "4i", 0, 0, 0.2164]], "relaxed_in": "r²SCAN", "starting_structure": "a calculated one from the Materials Project"}, "values": {"filled_shells": {"Tb 5d": {"electrons_per_atom": 2.3, "centre_eV": -2.36, "lower_mark_eV": -6.9, "upper_mark_eV": -0.5}, "Cu 3d": {"electrons_per_atom": 9.7, "centre_eV": -3.14, "lower_mark_eV": -3.9, "upper_mark_eV": -2.2}, "Sn 5s": {"electrons_per_atom": 1.4, "centre_eV": -7.88, "lower_mark_eV": -9.4, "upper_mark_eV": -3.6}, "Sn 5p": {"electrons_per_atom": 3.2, "centre_eV": -2.72, "lower_mark_eV": -5.4, "upper_mark_eV": -0.8}}, "states_at_the_fermi_level_per_eV_per_atom": 0.19, "mean_states_per_eV_per_atom_in_ranges_from_the_fermi_level": {"−1.5 to 0 eV": 0.56, "−0.3 to 0 eV": 0.26, "0 to 0.3 eV": 0.16, "0 to 1.5 eV": 0.28}, "shares_at_the_fermi_level_percent": {"Tb 5d": 47, "Sn 5p": 31, "Cu 3d": 12, "Sn 5s": 2, "the rest": 8}, "states_at_the_fermi_level_per_eV_per_atom_of_its_element": {"Tb 5d": 0.33, "Cu 3d": 0.063, "Sn 5s": 0.011, "Sn 5p": 0.17}}, "ground_state": {"method": "r²SCAN", "program": "our DFT code", "energy_above_hull_meV_per_atom": 0, "magnetic_order_without_4f_moments": "none"}, "notes_on_the_results": {"notes": ["Within 1.5 eV of the Fermi level the density of states, per eV and atom and averaged over about 0.1 eV, is highest (0.91) at −1.30 eV. Within 1.5 eV of the Fermi level it is lowest (0.15) at +0.20 eV."]}, "run_times": {"this_property": ["Our DFT code, r²SCAN single point with density of states (11 atoms, 8×8×8 k-mesh, 16×16×16 k-mesh for the density of states): 76 s on 16 vCPUs (AMD EPYC)."]}}